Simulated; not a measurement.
{"formula": "Ba2Ag3Sn", "space_group": "Fmmm", "property": "electric field gradients and quadrupole couplings", "method": {"name": "r²SCAN", "program": "dft", "known_error": "In our tests on 74 crystals, 83 quadrupole couplings of various elements lay typically 10% from the measured ones, and within 25% four times in five, though small ones can be far off."}, "notes": ["The gradients are for atoms at rest. Vzz is the tensor's principal value of largest size. A coupling is the size of eQVzz/h, for the isotope's tabulated quadrupole moment Q (Stone, IAEA, INDC(NDS)-0833, 2021). A site's number counts its element's sites in the structure's order.", "Spin–orbit coupling is left out, which can move the gradients at and beside Sn. In our tests it moved some heavy elements' by next to nothing, and Bi's in Bi₂Se₃ by over half."], "caution": "Some of these results are doubtful; see the notes after them.", "values": {"sites": {"Ba1": {"Vzz_1e21_V_per_m2": 4.86, "asymmetry": 0.04, "Vzz_axis": "along c", "isotope": "137Ba", "quadrupole_coupling_size_MHz": 27.7, "highest_NQR_line_MHz": 13.9}, "Ba2": {"Vzz_1e21_V_per_m2": 8.41, "asymmetry": 0.52, "Vzz_axis": "along b", "isotope": "137Ba", "quadrupole_coupling_size_MHz": 48.0, "highest_NQR_line_MHz": 25.0}, "Ag1": {"Vzz_1e21_V_per_m2": 10.7, "asymmetry": 0.94}, "Ag2": {"Vzz_1e21_V_per_m2": 12.8, "asymmetry": 0.83}, "Sn": {"Vzz_1e21_V_per_m2": -9.77, "asymmetry": 0.48}}}, "structure": {"cell": {"a": 9.292, "b": 9.626, "c": 16.911}, "sites": [["Ba", "8f", 0.25, 0.25, 0.25], ["Ba", "8g", 0.2433, 0, 0], ["Ag", "8i", 0, 0, 0.1671], ["Ag", "16m", 0, 0.2499, 0.4177], ["Sn", "8i", 0, 0, 0.3348]], "relaxed_in": "r²SCAN", "starting_structure": "a calculated one from the Alexandria database"}, "ground_state": {"method": "r²SCAN", "program": "dft", "energy_above_hull_meV_per_atom": 48, "magnetic_order": "none"}, "notes_on_the_results": {"notes": ["At Ag1, Ag2 and Sn, a coarser mesh of k-points may change the gradient by up to a quarter, or by 0.04 × 10²¹ V/m² where it is small.", "Where the asymmetry is near 1, Vzz's sign and axis say little."]}, "run_times": {"this_property": ["r²SCAN single point with electric field gradients, 2 runs (12 atoms): 15 s (243 k-points) and 23 s (512 k-points) on 16 vCPUs (AMD EPYC)."]}}